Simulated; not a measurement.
{"property": "migration barrier, by several methods", "host": "HfO2", "host_structure": "polar orthorhombic", "defect": "interstitial Fe", "charge": 0, "unpaired_electrons": 2, "definition": "The highest point of the lowest path that was found on which the guest can travel without end in at least one direction, counted from the defect's lowest form (a form is a relaxed local minimum), at a fixed charge and spin. As for diffusion in equilibrium, the path needn't pass through that form, though a guest that starts there has to get out of it first. The guest may take a host atom's site while that atom stays beside it (within 3.3 Å for the lowest form, unless the path has a lower one, and about 4.7 Å on the way, or 0.3 Å more in the larger cell). It leaves out the energy to form the defect, and any trapping at others. That path is r²SCAN's, for travel along [0 0 1]. A rough first look in r²SCAN tried the charges +3, +2, +1 and 0. This one was taken as the lowest of those over part of the gap. It needn't be the stable one at a given Fermi level.", "in_every_method": "The structures are r²SCAN's, in fixed supercells on the host's r²SCAN lattice, and the other methods' values are at those. A method shares the doubts of those that it builds on. There is no zero-point, thermal or spin–orbit term, and the two functionals have no added dispersion term. The number of unpaired electrons is held.", "check_against_measurements": "The only measured barriers of interstitials in oxides were of H, Li and He in TiO₂, SnO₂ and In₂O₃. The methods agreed far better with each other than with those. The search can miss a lower form or path, which no later method would mend, and a measured barrier can include trapping or be along a harder direction.", "methods": [{"method": "r²SCAN", "program": "dft", "how": "Plane-wave PAW DFT, on the host's r²SCAN lattice, with the supercell fixed and all atoms free. Forms were relaxed from many starts and joined by climbing-image elastic bands, in r²SCAN at 420 eV, in 96 sites with one mean-value k-point. The search then went on from its low forms and hops in 288 sites with the Γ point. In all it took 297 relaxations and 225 bands in r²SCAN. r²SCAN's barrier is from single points on the deciding structures, at 520 eV with one mean-value k-point. Those runs were made earlier, and aren't among the times below.", "known_error": "It missed 5 measured barriers in oxides by 0.42 eV on average (at worst 1.16 too low).", "barrier_eV": 1.57}, {"method": "HSE06", "program": "dft", "how": "r²SCAN's value, plus the change from r²SCAN to HSE06 in self-consistent single points, in 96 sites at 520 eV with one mean-value k-point.", "known_error": "It missed 5 measured barriers in oxides by 0.44 eV on average (at worst 1.17 too low).", "barrier_eV": 1.56}, {"method": "RPA+ on r²SCAN's orbitals", "program": "dft", "how": "r²SCAN's value, plus the change from r²SCAN to exact exchange with random-phase correlation and a local short-range correction, evaluated once on r²SCAN's orbitals. That is for the whole cell of 96 sites at 500 eV, without the cores' correlation, at the one k-point (½, ½, 0).", "known_error": "It missed 5 measured barriers in oxides by 0.47 eV on average (at worst 1.16 too low). Another k-point moved its change by up to 0.24 eV in a test with a small gap, and by 0.03 or less in four others.", "barrier_eV": 1.53, "each_run_with_its_scf": ["103.9 minutes on 60 vCPUs, with 56 GiB", "97.4 minutes on 60 vCPUs, with 56 GiB"]}, {"method": "RPA+ on HSE06's orbitals", "program": "dft", "how": "HSE06's value, plus the change from HSE06 to exact exchange with random-phase correlation and a local short-range correction, evaluated once on HSE06's orbitals. That is for the whole cell of 96 sites at 500 eV, without the cores' correlation, at the one k-point (½, ½, 0).", "known_error": "It missed 5 measured barriers in oxides by 0.47 eV on average (at worst 1.16 too low). Other k-points moved its change by up to 0.05 eV in five hops in Si and Ge.", "barrier_eV": 1.55, "each_run_with_its_scf": ["111.3 minutes on 60 vCPUs, with 76 GiB", "132.7 minutes on 60 vCPUs, with 75 GiB"]}, {"method": "CCSD(T) embedded in RPA+", "program": "dft", "how": "The value in RPA+ on HSE06's orbitals, plus the change when coupled cluster with singles, doubles and perturbative triples replaces it for 64 electrons on and around 1 Fe and 6 O, in the same cell and at the same k-point. It keeps about 8 to 11 virtual natural orbitals for each occupied one, with an MP2 correction for more. The rest of the crystal stays in RPA+.", "known_error": "It missed 5 measured barriers in oxides by 0.46 eV on average (at worst 1.13 too low). A larger region or more virtual orbitals moved it by up to 0.03 eV in five simple closed-shell hops.", "doubts": ["Some of these results are doubtful; see the notes after them."], "barrier_eV": 1.57, "each_run_with_its_scf_and_rpa": ["301.0 minutes on 60 vCPUs, with 76 GiB", "170.3 minutes on 60 vCPUs, with 75 GiB"], "notes_on_the_results": {"doubts": ["The program warned of embedding_open_shell_cut, as given below."]}}], "warnings_in_those_runs": {"correlation_precision": "With these settings, the correlated method runs partly below double precision.", "embedding_open_shell_cut": "Energy differences, such as spin gaps, can be wrong by several tenths of an eV."}, "structures": {"about": "r²SCAN's places in the smaller cell, in Å, of the atoms near the change, at the minimum and then at the saddle, where like atoms are paired by nearness. The saddle needn't lie beside the minimum, so the arrows needn't show a single hop, and an atom's periodic image may be nearer to the guest than the place that is shown. A star marks CCSD(T)'s region.", "unit_cell_ang": [[5.246, 0.0, 0.0], [0.0, 5.03, 0.0], [0.0, 0.0, 5.059]], "supercell_ang": [[10.493, 0.0, 0.0], [5.246, 10.061, 0.0], [5.246, 0.0, 10.118]], "atoms": ["Fe* 0.00 0.00 0.00 → -0.85 -0.29 1.12", "O* -0.14 -1.32 1.65 → 0.15 -1.65 1.98", "O* -0.90 1.43 1.06 → -1.12 1.61 0.86", "O* 1.39 -0.76 -1.12 → 1.23 -0.59 -0.89", "O* -2.79 -0.59 1.63 → -2.76 -0.60 1.68", "O* -1.37 -1.31 -0.88 → -1.37 -1.26 -0.79", "O* -0.65 1.40 -1.49 → -0.71 1.39 -1.54", "Hf -2.39 0.42 -0.18 → -2.43 0.52 -0.43", "Hf 0.77 0.41 2.39 → 1.01 0.28 2.54", "Hf 0.43 -2.42 -0.20 → 0.43 -2.34 -0.16", "Hf -1.89 -2.29 2.31 → -1.86 -2.35 2.36", "O 1.78 1.80 1.07 → 1.74 1.74 1.10", "Hf 0.39 2.79 -0.19 → 0.36 2.73 -0.19", "Hf 0.76 0.41 -2.79 → 0.74 0.42 -2.74", "O -0.66 1.39 3.60 → -0.62 1.36 3.51", "O 1.96 1.74 -1.47 → 1.92 1.79 -1.47", "O 2.51 -0.59 1.63 → 2.59 -0.63 1.62", "Hf 3.02 0.39 -0.20 → 2.99 0.41 -0.22", "O -1.36 -1.29 4.12 → -1.37 -1.32 4.19"]}, "run_times": ["r²SCAN single point, in the DFT code, 2 runs (97 atoms): 36 to 37 s each on 16 vCPUs (AMD EPYC).", "HSE06 single point, in the DFT code, 2 runs (97 atoms): 275 to 302 s each on 16 vCPUs (AMD EPYC).", "RPA+ single point on r²SCAN's orbitals, in the DFT code, 2 runs (97 atoms): 5,844 to 6,234 s each on 60 vCPUs (Intel Xeon).", "RPA+ single point on HSE06's orbitals, in the DFT code, 2 runs (97 atoms): 6,680 to 7,963 s each on 60 vCPUs (Intel Xeon).", "CCSD(T) within RPA+ single point on HSE06's orbitals, in the DFT code, 2 runs (97 atoms): 10,221 to 18,062 s each on 60 vCPUs (AMD EPYC, Intel Xeon)."]}